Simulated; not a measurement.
{"formula": "Y4PtPS2", "space_group": "P2/m", "property": "electric field gradients and quadrupole couplings", "method": {"name": "r²SCAN", "program": "dft", "known_error": "In our tests on 74 crystals, 83 quadrupole couplings of various elements lay typically 10% from the measured ones, and within 25% four times in five, though small ones can be far off."}, "notes": ["The gradients are for atoms at rest. Vzz is the tensor's principal value of largest size. A coupling is the size of eQVzz/h, for the isotope's tabulated quadrupole moment Q (Stone, IAEA, INDC(NDS)-0833, 2021). A site's number counts its element's sites in the structure's order.", "Spin–orbit coupling is left out, which can move the gradients at and beside Pt. In our tests it moved some heavy elements' by next to nothing, and Bi's in Bi₂Se₃ by over half."], "caution": "Some of these results are doubtful; see the notes after them.", "structure": {"cell": {"a": 6.902, "b": 3.959, "c": 6.988, "beta": 109.07}, "sites": [["Y", "2m", 0.2536, 0, 0.7548], ["Y", "2n", 0.2487, 0.5, 0.2463], ["Pt", "1a", 0, 0, 0], ["P", "1e", 0.5, 0.5, 0], ["S", "1f", 0, 0.5, 0.5], ["S", "1g", 0.5, 0, 0.5]], "relaxed_in": "r²SCAN", "starting_structure": "a calculated one from the Alexandria database"}, "values": {"sites": {"Y1": {"Vzz_1e21_V_per_m2": -0.37, "asymmetry": 0.26}, "Y2": {"Vzz_1e21_V_per_m2": 0.48, "asymmetry": 0.54}, "Pt": {"Vzz_1e21_V_per_m2": null}, "P": {"Vzz_1e21_V_per_m2": 0.73, "asymmetry": 0.62}, "S1": {"Vzz_1e21_V_per_m2": -1.52, "asymmetry": 0.57, "Vzz_axis": "along c", "isotope": "33S", "quadrupole_coupling_size_MHz": 2.55, "highest_NQR_line_MHz": 1.34}, "S2": {"Vzz_1e21_V_per_m2": -0.94, "asymmetry": 0.04, "Vzz_axis": "at 48° to its shortest bond (to Y)", "isotope": "33S", "quadrupole_coupling_size_MHz": 1.57, "highest_NQR_line_MHz": 0.785}}}, "ground_state": {"method": "r²SCAN", "program": "dft", "energy_above_hull_meV_per_atom": 86, "magnetic_order": "none"}, "notes_on_the_results": {"notes": ["In 10²¹ V/m², Vzz comes out as −15.4 (asymmetry 0.34) at Pt. That isn't given as a value, since it's what is left of large parts that cancel, on which our codes have disagreed.", "By Löwdin's projections, S1's p orbital along the axis of Vzz holds 1.60 electrons, and the two across it 1.59 each on average; S2's p orbital along the axis of Vzz holds 1.59 electrons, and the two across it 1.59 each on average. These counts move charge from anions to cations, so they compare only between sites with like neighbours, and to about 0.03 electron. In our tests an imbalance of under 0.2 electron followed the gradient poorly.", "At Y1, Y2 and P, a coarser mesh of k-points may change the gradient by up to a quarter, or by 0.04 × 10²¹ V/m² where it is small."]}, "run_times": {"this_property": ["r²SCAN single point with electric field gradients, 2 runs (8 atoms): 21 s (1,008 k-points) and 23 s (2,200 k-points) on 16 vCPUs.", "r²SCAN single point (8 atoms, 480 k-points): 11 s on 16 vCPUs (AMD EPYC).", "Together these used 15 vCPU-minutes."]}}